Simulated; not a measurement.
{"defect": "a vacancy of Ga", "passivant": "H", "place": "3.2 Å into the Al₀.₂₅Ga₀.₇₅N from interface 1, the metal face, (0001), of Al₀.₂₅Ga₀.₇₅N under SiO₂", "stack": "SiO₂ on the polar faces of Al₀.₂₅Ga₀.₇₅N", "series": ["H at one Ga vacancy (at Ga118, a vacancy of Ga) in a stack of SiO₂ on the polar faces of Al₀.₂₅Ga₀.₇₅N, by the number of passivating atoms"], "model": "The clean cell has 266 atoms and is 11.5 × 11.5 Å in the plane. It repeats 12 Å of Al₀.₂₅Ga₀.₇₅N and 13 Å of amorphous SiO₂, with no vacuum. In the plane the Al₀.₂₅Ga₀.₇₅N has r²SCAN's lattice constant of GaN (a = 3.184 Å). About a quarter of each plane's cations are Al, at random, but its band edges are an ordered alloy's. The film is one small, fully bonded network of about 2.3 g/cm³, which stands in for the glass. Interface 1 has nine Ga–O and three Al–O bonds to the film. Interface 2 has seven N–Si and four N–Ga bonds to the film, with four Ga atoms in the film beside it. Both faces' bonding was chosen by counting electrons, to fill every bond and to offset the crystal's polarisation. The cell has one threefold Al atom and three threefold O atoms. The cell began with the bonds of a model of SiO₂ on the polar faces of GaN. That is one of 48 networks that were annealed by switching bonds under a model of springs, with six H atoms on chosen sorts of site. The learned potential PET-MAD relaxed the lowest, and r²SCAN chose among eight for a low energy, a clean gap, a small field in the channel and a usual density. The cell was aged until 47 anneals and pushes with PET-MAD proposed nothing that r²SCAN put 0.01 eV lower. r²SCAN then relaxed its atoms and its period. A real interface has many local structures, and this is only one.", "method": "Plane-wave PAW DFT in our DFT code, with waves that fade out about a cutoff of 510 eV and end at 561, the one k-point (¼, ¼, ¼) and 0.01 eV of Gaussian smearing. The meta-GGA r²SCAN and the screened hybrid HSE06 each relaxed all the atoms, at a fixed lattice. The learned potential PET-MAD, which knows no charge, relaxed 128 starts of the bare defect and 46 with the passivant, and proposed their forms. Rough neutral single points, and then the relaxed states' orbitals, suggested which charges could be stable with the Fermi level between about -0.2 and 4.0 eV on HSE06's scale below. No charge past ±4 was tried, nor past ±2 in a cell that differs from the clean one only by an O atom or an added H. r²SCAN relaxed the likeliest forms, and any that were built by rule, with the charge +4, +3, +2, +1, 0, −1, −2 or −3 when bare and +4, +3, +2, +1, 0, −1 or −2 with the passivant. In each charge that the bare defect or the passivated one held, it also relaxed any new form among the lowest two that another learned potential found from those forms and 32 or more distortions. For the bare and the passivated defect that search had two rounds, whose starts and forms are counted together, repeats included. The second had more and other distortions, and handed up to twice as many forms to r²SCAN. In the end, in the model of the images, one Gaussian and its dipole were replaced, unless that gave a lower energy, by three Gaussian charges of either sign, at the defect's centre and 4 Å above and below it, which add up to its own and are fitted to the far atoms' potential. The forms were then ranked again. HSE06 relaxed the lowest of them, and further starts. Each charge's lowest state was then solved again with a free spin and a search for lower electronic states. A charge counts only if it stays at the defect, and its periodic images are removed by this study's own solution of Komsa and Pasquarello's model for layered dielectrics. The single points are only of the charges that HSE06 holds. So small a cell can't show a shallow level. A layer's band edges are calculated apart, in the same functional on a k-mesh, and lined up by the potential at its inner atoms. They are the bulk material's, and lack a thin layer's confinement, though a monolayer's are those of the lone sheet. A crystal's have r²SCAN's shift from spin–orbit coupling, which nothing else has, and a glass's lie in the tails of its bands. No energy has vibrations or temperature.", "known_errors": "Against 10 measured activation energies of H₂'s reaction with dangling bonds and of the H's loss, with zero-point terms, HSE06 was 0.35 eV off on average (16% of their size). That missed our marks, but beat predicting no change between like cases. The others' mean misses were: HISS 0.36 eV (17%), r²SCAN 0.39 eV (18%). At the Si and Ge of a channel, its barriers counted from H₂ in the gas were on average 0.33 eV too low (21%), and its energies to free an H atom 0.48 eV too high (18%). Some of the measured barriers count from H₂ dissolved in the oxide, which could move that first error by 0.1 eV (6%) either way. Those are all in Si, SiGe, SiC or SiO₂, and no other material's, passivant's or step's energy was checked. r²SCAN's anharmonic X–H stretches were on average 2.6% from 12 measured ones, some of them on free surfaces. That failed our check, as it did no better between like cases than predicting no change. Against 10 measured levels of dangling bonds at Si and SiC under SiO₂, HSE06 was 0.58 eV off on average (28% of the gap). That failed our check, as it did no better between like cases than predicting no change. On Si its +1/0 levels were on average 0.31 eV too low (28%), and its 0/−1 levels 0.13 eV too high (12%). On SiC those of a C adatom over a second-layer C, which may not be the measured centre, were 2.01 eV too high (62%). On the hollow site, which was tried afterwards, its +1/0 level was 0.43 eV too low (13%), and its 0/−1 level 0.92 eV too high (28%). Against 46 measured levels of main-group defects in bulk crystals, placed in the middle of such stacks' channels, HSE06 gave a value for 43, and was 0.13 eV off on average (7% of the gap). That missed our marks, but beat predicting no change between like cases. Against 24 measured levels of transition metals placed likewise, HSE06 was 0.18 eV off on average (13% of the gap). That passed our check. Against 9 measured levels in insulators, which are less surely assigned, HSE06 gave a value for 7, and was 0.54 eV off on average (8% of the insulator's calculated gap), mostly too low. That missed our marks, but beat predicting no change between like cases. Against 36 measured valence offsets at insulators, HSE06 was 0.73 eV off on average (36% of their size), mostly too low. That missed our marks, but beat predicting no change between like cases. HSE06's isotropic hyperfine couplings were a median of 22% from 9 measured ones. That missed our marks, but beat predicting no change between like cases. This stack's HSE06 barrier for holes from Al₀.₂₅Ga₀.₇₅N into amorphous SiO₂, at its (0001) face, is 2.27 eV (70%) under one laboratory's measurement. A 4×4 k-mesh moved r²SCAN's formation energies of seven defects by up to 0.03 eV (about 1%) in a stack on Si that is 12 Å wide, and a Si vacancy's by 0.18 eV (about 5%) in one of 11 Å. The search for forms had one round unless the method says two, and it can miss a lower one, above all in a glass. After one round, a harder search put some charge over 0.1 eV lower in r²SCAN in 18 of 70 random defects, by 0.55 eV on average (19% of those formation energies) and up to 1.3. After two, a third round did so in 8 of 50 others, by 0.47 eV on average (23% of those formation energies) and up to 1.0. A state with fewer than two unpaired electrons had our DFT code's light search for lower electronic states, and its standard one lowered none of 180 such states. In 139 defects, VASP's r²SCAN levels on the same structures differed by 0.02 eV on average (0.8% of the first layer's HSE06 gap). In 73 cases drawn at random, a wider search from another seed found a passivated form over 0.1 eV lower in r²SCAN for 21, by up to 3.44 eV (74% of its binding energy). In 69 cases, VASP's r²SCAN binding energy on the same structures differed by 0.03 eV on average (0.5%).", "notes": ["The lone interstitial: In HSE06's charge +1 it brings the new bonds N14–Ga59, Al30–O166 and N74–H267. In HSE06's charge −1 it brings the new bonds Al53–H267, Al56–H267 and Ga58–H267.", "Bare: HSE06's charge +1 has opposed spins, and is a broken-symmetry state.", "With the passivant: In HSE06's charge +4 a neighbouring N has moved into the vacant site and left its own, which makes another defect. So a level between such a charge and another joins two different defects.", "With the passivant: In HSE06 these atoms have left their sites in the clean stack, by up to 2.6 Å: in charge +3 and +2, N133. The energies and levels of such a charge include that rearrangement.", "With the passivant: In charge +4, +2 and −2 the atoms ended in different forms in HSE06 and r²SCAN, so part of their difference is one of structure.", "With the passivant: In HSE06's charge −1 and −2 one of the stack's own H atoms has left its bond (Ga149–H155), which makes another defect. Its energy and levels include that reaction.", "With the passivant: HSE06's charge +1 has opposed spins, and is a broken-symmetry state."], "conventions": "Edges, levels and orbitals count from each functional's own valence edge of Al₀.₂₅Ga₀.₇₅N, where that layer comes nearest to the bare defect, though a lone interstitial inside that layer counts from the edge at its own place. A built-in field makes that edge vary with depth, which moves any energy that changes the charge. A binding energy is what it takes to remove the passivant, and a reaction energy is negative where passivation gives energy off. An energy at an edge or at mid-gap has the Fermi level there in Al₀.₂₅Ga₀.₇₅N, and each defect in its lowest held charge. Atoms keep their numbers in the clean stack, added ones follow those, and z runs across the layers. Each near atom is at its periodic image nearest the defect, so a bond may cross the cell's edge. An IAO charge is an atom's charge in our DFT code's intrinsic atomic orbitals.", "band_edges_eV": {"HSE06": {"Al₀.₂₅Ga₀.₇₅N": {"valence": 0.0, "conduction": 3.72}, "amorphous SiO₂": {"valence": -0.94, "conduction": 6.53}}, "HISS": {"Al₀.₂₅Ga₀.₇₅N": {"valence": 0.0, "conduction": 4.6}, "amorphous SiO₂": {"valence": -1.21, "conduction": 7.33}}, "TASK": {"Al₀.₂₅Ga₀.₇₅N": {"valence": 0.0, "conduction": 3.68}, "amorphous SiO₂": {"valence": -0.84, "conduction": 7.66}}, "r²SCAN": {"Al₀.₂₅Ga₀.₇₅N": {"valence": 0.0, "conduction": 2.9}, "amorphous SiO₂": {"valence": -0.69, "conduction": 5.67}}, "G₀W₀ from HSE06, in the bulk crystal, on HSE06's scale, with no like correction to the defect's levels": {"known_error": "G₀W₀'s edges aren't shown to be better than the hybrids'. It has no vertex terms or vibrations, its gap of Si is 1.41 eV, or 26% over the 1.12 measured at room temperature, and a start from r²SCAN made seven crystals' gaps 6 to 15% narrower.", "Al₀.₂₅Ga₀.₇₅N": {"valence": -0.83, "conduction": 3.65}}}, "binding_energy_eV": {"against a free H atom": {"with both in charge +1": {"HSE06": 4.82, "HISS": 4.84, "r²SCAN": 4.78}, "with both in charge 0": {"HSE06": 4.88, "HISS": 4.92, "r²SCAN": 4.76}, "with both in charge −1": {"HSE06": 5.07, "HISS": 5.08, "r²SCAN": 4.96}, "with both in charge −2": {"HSE06": 5.21, "HISS": 5.18, "r²SCAN": 5.13}, "at the valence edge": {"HSE06": 7.41, "HISS": 8.03, "r²SCAN": 5.3}, "at mid-gap": {"HSE06": 5.07, "HISS": 5.08, "r²SCAN": 4.96}, "at the conduction edge": {"HSE06": 4.59, "HISS": 4.23, "r²SCAN": 4.74}}, "against interstitial H, as found at one place 4.8 Å into the Al₀.₂₅Ga₀.₇₅N": {"at the valence edge, where HSE06 gives that the charge +1": {"HSE06": 4.07, "r²SCAN": 2.5}, "at mid-gap, where HSE06 gives that the charge +1": {"HSE06": 3.58, "r²SCAN": 3.61}, "at the conduction edge, where HSE06 gives that the charge −1": {"HSE06": 3.42, "r²SCAN": 3.73}}}, "reaction_energy_at_mid-gap_eV": {"exchanging atoms with H₂ molecules": {"HSE06": -2.8, "HISS": -2.82, "r²SCAN": -2.63}}, "effect on the gap of Al₀.₂₅Ga₀.₇₅N": {"bare, it has a deep level in the gap; with the passivant, it has a deep level in the gap": ["HSE06", "HISS", "TASK", "r²SCAN"]}, "lowest_held_charges_as_the_Fermi_level_rises_through_that_gap": {"bare": {"HSE06": ["+1", "0", "−1", "−2", "−3"], "HISS": ["+1", "0", "−1", "−2", "−3"], "TASK": ["+1", "0", "−1", "−2", "−3"], "r²SCAN": ["+1", "0", "−1", "−2", "−3"]}, "passivated": {"HSE06": ["+4", "+3", "+2", "0", "−1", "−2"], "HISS": ["+4", "+3", "+2", "0", "−1", "−2"], "TASK": ["+3", "0", "−1", "−2"], "r²SCAN": ["+3", "+1", "0", "−1", "−2"]}}, "charge_transition_levels_eV": {"bare": {"+1/0": {"HSE06": 0.89, "HISS": 1.42, "TASK": 0.28, "r²SCAN": 0.27}, "0/−1": {"HSE06": 1.59, "HISS": 2.04, "TASK": 1.03, "r²SCAN": 1.12}, "−1/−2": {"HSE06": 2.16, "HISS": 2.56, "TASK": 1.7, "r²SCAN": 1.68}, "−2/−3": {"HSE06": 3.09, "HISS": 3.65, "TASK": 2.53, "r²SCAN": 2.51}}, "passivated": {"+4/+3": {"HSE06": 0.52, "HISS": 0.72, "TASK": -0.48, "r²SCAN": -0.16}, "+3/+2": {"HSE06": 0.85, "HISS": 1.12, "TASK": 0.34, "r²SCAN": 0.28}, "+3/+1": {"HSE06": 1.04, "HISS": 1.24, "TASK": 0.26, "r²SCAN": 0.26}, "+2/+1, which are never the lowest together in HSE06": {"HSE06": 1.22, "HISS": 1.36, "TASK": 0.17, "r²SCAN": 0.24}, "+2/0": {"HSE06": 1.03, "HISS": 1.35, "TASK": 0.21, "r²SCAN": 0.26}, "+1/0, which are never the lowest together in HSE06": {"HSE06": 0.84, "HISS": 1.33, "TASK": 0.25, "r²SCAN": 0.29}, "0/−1": {"HSE06": 1.4, "HISS": 1.88, "TASK": 0.95, "r²SCAN": 0.92}, "−1/−2": {"HSE06": 2.02, "HISS": 2.46, "TASK": 1.5, "r²SCAN": 1.5}}}, "agreement_of_the_functionals": {"spread_of_the_binding_energy_at_mid-gap": "0.12 eV, or 2% of HSE06's binding energy", "all_give_the_reaction_with_the_elements_one_sign": true}, "bare_at_mid-gap_in_HSE06": [{"charge": "−1", "net_spin_moment_mu_B": 2, "atoms": [{"atom": "N133", "bonds_angstrom": {"Ga147": 1.941, "Ga146": 1.954, "Ga149": 1.961}, "bond_angles_degrees": [115.2, 117.3, 119.9], "iao_charge": -0.57, "iao_charge_in_the_clean_stack": -0.86}, {"atom": "N102", "bonds_angstrom": {"Al116": 1.889, "Ga119": 1.928, "Ga87": 1.945}, "bond_angles_degrees": [109.9, 119.6, 119.8], "iao_charge": -0.63, "iao_charge_in_the_clean_stack": -0.91}, {"atom": "N101", "bonds_angstrom": {"Al113": 1.808, "Ga86": 1.866, "Ga115": 1.868}, "bond_angles_degrees": [108.0, 115.9, 116.7], "iao_charge": -0.97, "iao_charge_in_the_clean_stack": -0.91}, {"atom": "N104", "bonds_angstrom": {"Ga108": 1.844, "Ga120": 1.845, "Ga89": 1.858}, "bond_angles_degrees": [108.4, 114.4, 115.5], "iao_charge": -0.91, "iao_charge_in_the_clean_stack": -0.85}], "distances_across_the_defect_angstrom": {"N102–N101": 3.5, "N101–N104": 3.5, "N133–N101": 3.56, "N102–N104": 3.57, "N133–N104": 3.61, "N133–N102": 3.7}, "largest_move_of_a_host_atom_angstrom": {"within 5 Å": 0.35, "beyond": 0.1}, "hirshfeld_spins": {"N133": 0.79, "N102": 0.74}, "hyperfine_couplings_MHz": [{"atom": "N133", "isotope": "N-14", "isotropic": 17.9, "principal_values": [-2.3, -2.2, 58.2]}, {"atom": "N102", "isotope": "N-14", "isotropic": 17.2, "principal_values": [-2.2, -1.8, 55.5]}, {"atom": "Ga147", "isotope": "Ga-69", "isotropic": -51.2, "principal_values": [-53.6, -52.4, -47.8]}, {"atom": "N101", "isotope": "N-14", "isotropic": 3.7, "principal_values": [2.0, 2.2, 6.9]}], "localised_orbitals": [{"eV": 0.75, "spin": "down", "filling": 1.0, "share_on_the_near_atoms": 0.74, "largest_shares": {"N104": 0.34, "N101": 0.22}}, {"eV": 0.77, "spin": "up", "filling": 1.0, "share_on_the_near_atoms": 0.73, "largest_shares": {"N104": 0.32, "N101": 0.27}}, {"eV": 1.1, "spin": "up", "filling": 1.0, "share_on_the_near_atoms": 0.79, "largest_shares": {"N101": 0.36, "N104": 0.31}}, {"eV": 1.29, "spin": "down", "filling": 1.0, "share_on_the_near_atoms": 0.8, "largest_shares": {"N101": 0.4, "N104": 0.28}}, {"eV": 2.63, "spin": "down", "filling": 0.0, "share_on_the_near_atoms": 0.83, "largest_shares": {"N102": 0.61}}, {"eV": 3.25, "spin": "down", "filling": 0.0, "share_on_the_near_atoms": 0.84, "largest_shares": {"N133": 0.67}}], "included_correction_for_periodic_images_eV": 0.11}], "passivated_in_HSE06": [{"charge": "+4", "net_spin_moment_mu_B": 0, "atoms": [{"atom": "H267", "bonds_angstrom": {"N104": 1.038}, "iao_charge": 0.29}, {"atom": "N133", "bonds_angstrom": {"N102": 1.27, "N101": 1.364}, "bond_angles_degrees": [127.4], "iao_charge": 0.08, "iao_charge_in_the_clean_stack": -0.86}, {"atom": "N102", "bonds_angstrom": {"N133": 1.27, "Al116": 1.935, "Ga119": 2.292}, "bond_angles_degrees": [105.5, 122.9, 130.7], "iao_charge": -0.42, "iao_charge_in_the_clean_stack": -0.91}, {"atom": "N101", "bonds_angstrom": {"N133": 1.364, "Al113": 1.929, "Ga115": 2.222, "Ga86": 2.251}, "bond_angles_degrees": [91.6, 97.3, 106.3, 111.8, 121.8, 122.7], "iao_charge": -0.55, "iao_charge_in_the_clean_stack": -0.91}, {"atom": "N104", "bonds_angstrom": {"H267": 1.038, "Ga108": 1.891, "Ga120": 1.903, "Ga89": 1.953}, "bond_angles_degrees": [99.8, 106.2, 107.1, 108.1, 116.7, 117.2], "iao_charge": -0.85, "iao_charge_in_the_clean_stack": -0.85}, {"atom": "Ga87", "bonds_angstrom": {"N74": 1.872, "N73": 1.881, "N71": 1.881}, "bond_angles_degrees": [117.9, 118.2, 120.1], "iao_charge": 0.89, "iao_charge_in_the_clean_stack": 0.85}, {"atom": "Ga146", "bonds_angstrom": {"O247": 1.747, "N128": 1.895, "N130": 1.901}, "bond_angles_degrees": [109.6, 118.0, 124.7], "iao_charge": 1.0, "iao_charge_in_the_clean_stack": 0.95}, {"atom": "Ga147", "bonds_angstrom": {"O241": 1.834, "N131": 1.918, "N134": 1.926, "O261": 2.125}, "bond_angles_degrees": [77.3, 79.9, 106.5, 110.6, 116.1, 137.4], "iao_charge": 1.02, "iao_charge_in_the_clean_stack": 0.94}], "distances_across_the_defect_angstrom": {"N133–N102": 1.27, "N133–N101": 1.36, "N102–N101": 2.36, "N133–N104": 2.64, "N102–N104": 3.4, "N101–N104": 3.46}, "new_bonds_angstrom": {"N101–N133": 1.36, "N102–N133": 1.27, "N104–H267": 1.04, "Ga147–O261": 2.13, "Ga149–O152": 2.06}, "broken_bonds_angstrom": {"Ga87–N102": 2.83, "N133–Ga146": 3.73, "N133–Ga147": 4.01, "N133–Ga149": 3.85}, "largest_move_of_a_host_atom_angstrom": {"within 5 Å": 2.64, "beyond": 0.81}, "localised_orbitals": [{"eV": 1.9, "spin": "both", "filling": 0.0, "share_on_the_near_atoms": 0.79, "largest_shares": {"N133": 0.34, "N102": 0.23, "N101": 0.1}}], "included_correction_for_periodic_images_eV": 2.14}, {"charge": "+3", "net_spin_moment_mu_B": 1, "atoms": [{"atom": "H267", "bonds_angstrom": {"N101": 1.023}, "iao_charge": 0.3}, {"atom": "N133", "bonds_angstrom": {"N102": 1.163, "Al116": 1.936}, "bond_angles_degrees": [126.0], "iao_charge": -0.12, "iao_charge_in_the_clean_stack": -0.86}, {"atom": "N102", "bonds_angstrom": {"N133": 1.163, "Ga119": 2.1, "Ga87": 2.144}, "bond_angles_degrees": [102.9, 116.9, 131.5], "iao_charge": -0.07, "iao_charge_in_the_clean_stack": -0.91}, {"atom": "N101", "bonds_angstrom": {"H267": 1.023, "Al113": 1.906, "Ga115": 1.951, "Ga86": 1.997}, "bond_angles_degrees": [101.6, 102.8, 106.0, 114.1, 115.0, 115.8], "iao_charge": -0.88, "iao_charge_in_the_clean_stack": -0.91}, {"atom": "N104", "bonds_angstrom": {"Ga120": 1.86, "Ga108": 1.864, "Ga89": 1.906}, "bond_angles_degrees": [102.8, 111.1, 112.9], "iao_charge": -0.93, "iao_charge_in_the_clean_stack": -0.85}, {"atom": "Al116", "bonds_angstrom": {"N98": 1.86, "N99": 1.874, "N133": 1.936, "N131": 1.952}, "bond_angles_degrees": [92.8, 95.2, 107.9, 112.0, 116.9, 124.9], "iao_charge": 1.09, "iao_charge_in_the_clean_stack": 1.07}, {"atom": "Ga146", "bonds_angstrom": {"O247": 1.76, "N130": 1.905, "N128": 1.907}, "bond_angles_degrees": [108.6, 118.0, 122.7], "iao_charge": 0.97, "iao_charge_in_the_clean_stack": 0.95}, {"atom": "Ga147", "bonds_angstrom": {"O241": 1.84, "N131": 1.923, "N134": 1.932, "O261": 2.136}, "bond_angles_degrees": [76.7, 79.4, 105.4, 109.9, 121.5, 133.1], "iao_charge": 1.02, "iao_charge_in_the_clean_stack": 0.94}], "distances_across_the_defect_angstrom": {"N133–N102": 1.16, "N102–N104": 2.96, "N133–N101": 3.0, "N101–N104": 3.34, "N102–N101": 3.35, "N133–N104": 3.44}, "new_bonds_angstrom": {"N101–H267": 1.02, "N102–N133": 1.16, "Al116–N133": 1.94, "Ga147–O261": 2.14, "Ga149–O152": 2.09}, "broken_bonds_angstrom": {"N102–Al116": 2.78, "N133–Ga146": 4.12, "N133–Ga147": 2.94, "N133–Ga149": 4.25}, "largest_move_of_a_host_atom_angstrom": {"within 5 Å": 2.68, "beyond": 0.78}, "hirshfeld_spins": {"N133": 0.45, "N102": 0.28}, "hyperfine_couplings_MHz": [{"atom": "Ga119", "isotope": "Ga-69", "isotropic": 94.2, "principal_values": [76.6, 77.3, 128.7]}, {"atom": "Ga87", "isotope": "Ga-69", "isotropic": 54.5, "principal_values": [33.3, 33.9, 96.2]}, {"atom": "N133", "isotope": "N-14", "isotropic": 20.9, "principal_values": [-8.7, -6.8, 78.1]}, {"atom": "N102", "isotope": "N-14", "isotropic": 3.0, "principal_values": [-16.8, -13.0, 38.7]}], "localised_orbitals": [{"eV": -0.59, "spin": "up", "filling": 1.0, "share_on_the_near_atoms": 0.73, "largest_shares": {"N133": 0.31, "N102": 0.26, "N104": 0.05}}, {"eV": 1.58, "spin": "up", "filling": 0.0, "share_on_the_near_atoms": 0.85, "largest_shares": {"N102": 0.4, "N133": 0.35}}, {"eV": 1.87, "spin": "down", "filling": 0.0, "share_on_the_near_atoms": 0.84, "largest_shares": {"N102": 0.4, "N133": 0.35}}, {"eV": 2.07, "spin": "down", "filling": 0.0, "share_on_the_near_atoms": 0.75, "largest_shares": {"N133": 0.4, "N102": 0.24}}], "included_correction_for_periodic_images_eV": 1.16}, {"charge": "+2", "net_spin_moment_mu_B": 2, "atoms": [{"atom": "H267", "bonds_angstrom": {"N101": 1.024}, "iao_charge": 0.31}, {"atom": "N133", "bonds_angstrom": {"N102": 1.263, "Al116": 1.875}, "bond_angles_degrees": [108.6], "iao_charge": -0.33, "iao_charge_in_the_clean_stack": -0.86}, {"atom": "N102", "bonds_angstrom": {"N133": 1.263, "Ga119": 1.941, "Ga87": 1.975}, "bond_angles_degrees": [108.3, 117.7, 132.7], "iao_charge": -0.34, "iao_charge_in_the_clean_stack": -0.91}, {"atom": "N101", "bonds_angstrom": {"H267": 1.024, "Al113": 1.9, "Ga115": 1.935, "Ga86": 1.98}, "bond_angles_degrees": [103.2, 105.1, 107.0, 109.7, 114.4, 116.2], "iao_charge": -0.88, "iao_charge_in_the_clean_stack": -0.91}, {"atom": "N104", "bonds_angstrom": {"Ga108": 1.849, "Ga120": 1.849, "Ga89": 1.894}, "bond_angles_degrees": [104.0, 110.7, 114.8], "iao_charge": -0.93, "iao_charge_in_the_clean_stack": -0.85}, {"atom": "Al116", "bonds_angstrom": {"N133": 1.875, "N98": 1.887, "N99": 1.895, "N131": 1.984}, "bond_angles_degrees": [94.6, 94.8, 109.7, 114.9, 118.1, 122.5], "iao_charge": 1.1, "iao_charge_in_the_clean_stack": 1.07}, {"atom": "Ga146", "bonds_angstrom": {"O247": 1.766, "N130": 1.905, "N128": 1.907}, "bond_angles_degrees": [108.0, 118.1, 122.4], "iao_charge": 0.97, "iao_charge_in_the_clean_stack": 0.95}, {"atom": "Ga147", "bonds_angstrom": {"O241": 1.842, "N131": 1.915, "N134": 1.919, "O261": 2.237}, "bond_angles_degrees": [74.9, 78.0, 105.5, 108.3, 122.5, 131.7], "iao_charge": 1.02, "iao_charge_in_the_clean_stack": 0.94}], "distances_across_the_defect_angstrom": {"N133–N102": 1.26, "N133–N101": 2.87, "N102–N104": 3.12, "N101–N104": 3.37, "N133–N104": 3.4, "N102–N101": 3.42}, "new_bonds_angstrom": {"N101–H267": 1.02, "N102–N133": 1.26, "Al116–N133": 1.87, "Ga147–O261": 2.24, "Ga149–O152": 2.14}, "broken_bonds_angstrom": {"N102–Al116": 2.57, "N133–Ga146": 3.91, "N133–Ga147": 2.87, "N133–Ga149": 4.1, "Ga137–O151": 2.57}, "largest_move_of_a_host_atom_angstrom": {"within 5 Å": 2.66, "beyond": 0.72}, "hirshfeld_spins": {"N133": 0.88, "N102": 0.64}, "hyperfine_couplings_MHz": [{"atom": "Ga119", "isotope": "Ga-69", "isotropic": 133.5, "principal_values": [119.6, 121.6, 159.4]}, {"atom": "Ga87", "isotope": "Ga-69", "isotropic": 81.8, "principal_values": [69.9, 72.6, 102.8]}, {"atom": "Al116", "isotope": "Al-27", "isotropic": 60.4, "principal_values": [54.2, 54.6, 72.4]}, {"atom": "N133", "isotope": "N-14", "isotropic": 21.9, "principal_values": [-5.2, 25.6, 45.3]}], "localised_orbitals": [{"eV": -0.4, "spin": "up", "filling": 1.0, "share_on_the_near_atoms": 0.72, "largest_shares": {"N104": 0.54}}, {"eV": -0.36, "spin": "down", "filling": 1.0, "share_on_the_near_atoms": 0.73, "largest_shares": {"N104": 0.57}}, {"eV": -0.05, "spin": "up", "filling": 1.0, "share_on_the_near_atoms": 0.75, "largest_shares": {"N133": 0.38, "N102": 0.24}}, {"eV": 0.29, "spin": "up", "filling": 1.0, "share_on_the_near_atoms": 0.84, "largest_shares": {"N102": 0.42, "N133": 0.32}}, {"eV": 2.93, "spin": "down", "filling": 0.0, "share_on_the_near_atoms": 0.68, "largest_shares": {"N133": 0.4, "N102": 0.15}}, {"eV": 3.59, "spin": "down", "filling": 0.0, "share_on_the_near_atoms": 0.68, "largest_shares": {"N102": 0.33, "N133": 0.24}}], "included_correction_for_periodic_images_eV": 0.49}, {"charge": "+1", "net_spin_moment_mu_B": 1, "atoms": [{"atom": "H267", "bonds_angstrom": {"N104": 1.019}, "iao_charge": 0.3}, {"atom": "N133", "bonds_angstrom": {"Ga147": 1.96, "Ga146": 1.97, "Ga149": 1.975}, "bond_angles_degrees": [114.5, 116.4, 118.8], "iao_charge": -0.59, "iao_charge_in_the_clean_stack": -0.86}, {"atom": "N102", "bonds_angstrom": {"Al116": 1.905, "Ga119": 1.946, "Ga87": 1.97}, "bond_angles_degrees": [109.8, 118.3, 119.5], "iao_charge": -0.63, "iao_charge_in_the_clean_stack": -0.91}, {"atom": "N101", "bonds_angstrom": {"Al113": 1.903, "Ga115": 1.949, "Ga86": 1.955}, "bond_angles_degrees": [110.5, 118.6, 118.7], "iao_charge": -0.63, "iao_charge_in_the_clean_stack": -0.91}, {"atom": "N104", "bonds_angstrom": {"H267": 1.019, "Ga108": 1.936, "Ga120": 1.96, "Ga89": 1.962}, "bond_angles_degrees": [106.9, 107.4, 107.5, 108.1, 113.1, 113.7], "iao_charge": -0.82, "iao_charge_in_the_clean_stack": -0.85}], "distances_across_the_defect_angstrom": {"N102–N104": 3.53, "N133–N104": 3.55, "N101–N104": 3.56, "N102–N101": 3.59, "N133–N101": 3.65, "N133–N102": 3.65}, "new_bonds_angstrom": {"N104–H267": 1.02}, "largest_move_of_a_host_atom_angstrom": {"within 5 Å": 0.32, "beyond": 0.06}, "hirshfeld_spins": {"N133": 0.78, "N101": 0.75, "N102": -0.75}, "hyperfine_couplings_MHz": [{"atom": "N133", "isotope": "N-14", "isotropic": 31.7, "principal_values": [-7.9, -7.3, 110.2]}, {"atom": "N101", "isotope": "N-14", "isotropic": 29.2, "principal_values": [-9.8, -9.1, 106.3]}, {"atom": "N102", "isotope": "N-14", "isotropic": -28.9, "principal_values": [-105.6, 9.2, 9.7]}, {"atom": "H155", "isotope": "H-1", "isotropic": 95.5, "principal_values": [93.0, 94.1, 99.5]}], "localised_orbitals": [{"eV": 1.46, "spin": "down", "filling": 0.0, "share_on_the_near_atoms": 0.81, "largest_shares": {"N101": 0.57, "N133": 0.1}}, {"eV": 1.56, "spin": "up", "filling": 0.0, "share_on_the_near_atoms": 0.83, "largest_shares": {"N102": 0.68}}, {"eV": 2.19, "spin": "down", "filling": 0.0, "share_on_the_near_atoms": 0.84, "largest_shares": {"N133": 0.6, "N101": 0.12}}], "included_correction_for_periodic_images_eV": 0.13}, {"charge": "0", "net_spin_moment_mu_B": 2, "atoms": [{"atom": "H267", "bonds_angstrom": {"N101": 1.025}, "iao_charge": 0.31}, {"atom": "N133", "bonds_angstrom": {"Ga147": 1.951, "Ga146": 1.962, "Ga149": 1.968}, "bond_angles_degrees": [114.9, 116.6, 119.6], "iao_charge": -0.58, "iao_charge_in_the_clean_stack": -0.86}, {"atom": "N102", "bonds_angstrom": {"Al116": 1.899, "Ga119": 1.934, "Ga87": 1.957}, "bond_angles_degrees": [109.8, 118.9, 120.0], "iao_charge": -0.64, "iao_charge_in_the_clean_stack": -0.91}, {"atom": "N101", "bonds_angstrom": {"H267": 1.025, "Al113": 1.907, "Ga86": 1.965, "Ga115": 1.967}, "bond_angles_degrees": [103.4, 103.9, 107.0, 113.3, 114.0, 114.2], "iao_charge": -0.88, "iao_charge_in_the_clean_stack": -0.91}, {"atom": "N104", "bonds_angstrom": {"Ga108": 1.863, "Ga120": 1.873, "Ga89": 1.879}, "bond_angles_degrees": [107.0, 112.4, 112.7], "iao_charge": -0.91, "iao_charge_in_the_clean_stack": -0.85}], "distances_across_the_defect_angstrom": {"N101–N104": 3.36, "N102–N101": 3.45, "N102–N104": 3.51, "N133–N101": 3.51, "N133–N104": 3.54, "N133–N102": 3.69}, "new_bonds_angstrom": {"N101–H267": 1.02}, "largest_move_of_a_host_atom_angstrom": {"within 5 Å": 0.34, "beyond": 0.06}, "hirshfeld_spins": {"N133": 0.78, "N102": 0.74}, "hyperfine_couplings_MHz": [{"atom": "N133", "isotope": "N-14", "isotropic": 16.8, "principal_values": [-3.2, -3.0, 56.5]}, {"atom": "N102", "isotope": "N-14", "isotropic": 15.9, "principal_values": [-3.5, -3.2, 54.3]}, {"atom": "Ga147", "isotope": "Ga-69", "isotropic": -49.0, "principal_values": [-51.2, -50.0, -45.9]}, {"atom": "H155", "isotope": "H-1", "isotropic": 43.4, "principal_values": [42.0, 42.4, 45.7]}], "localised_orbitals": [{"eV": 0.21, "spin": "up", "filling": 1.0, "share_on_the_near_atoms": 0.7, "largest_shares": {"N104": 0.55}}, {"eV": 0.32, "spin": "down", "filling": 1.0, "share_on_the_near_atoms": 0.75, "largest_shares": {"N104": 0.56}}, {"eV": 2.04, "spin": "down", "filling": 0.0, "share_on_the_near_atoms": 0.82, "largest_shares": {"N102": 0.58}}, {"eV": 2.71, "spin": "down", "filling": 0.0, "share_on_the_near_atoms": 0.84, "largest_shares": {"N133": 0.63}}], "included_correction_for_periodic_images_eV": 0.0}, {"charge": "−1", "net_spin_moment_mu_B": 1, "atoms": [{"atom": "H267", "bonds_angstrom": {"N101": 1.026}, "iao_charge": 0.32}, {"atom": "N133", "bonds_angstrom": {"Ga149": 1.823, "Ga147": 1.881, "Ga146": 1.895}, "bond_angles_degrees": [114.5, 117.7, 118.9], "iao_charge": -0.92, "iao_charge_in_the_clean_stack": -0.86}, {"atom": "N102", "bonds_angstrom": {"Al116": 1.903, "Ga119": 1.932, "Ga87": 1.946}, "bond_angles_degrees": [110.4, 118.3, 121.0], "iao_charge": -0.63, "iao_charge_in_the_clean_stack": -0.91}, {"atom": "N101", "bonds_angstrom": {"H267": 1.026, "Al113": 1.914, "Ga86": 1.945, "Ga115": 1.963}, "bond_angles_degrees": [103.1, 107.4, 107.4, 108.3, 114.1, 115.6], "iao_charge": -0.88, "iao_charge_in_the_clean_stack": -0.91}, {"atom": "N104", "bonds_angstrom": {"Ga120": 1.877, "Ga89": 1.892, "Ga108": 1.894}, "bond_angles_degrees": [105.5, 109.2, 116.7], "iao_charge": -0.93, "iao_charge_in_the_clean_stack": -0.85}, {"atom": "Ga149", "bonds_angstrom": {"N133": 1.823, "N123": 1.908, "N135": 1.966}, "bond_angles_degrees": [111.5, 122.3, 126.1], "iao_charge": 0.93, "iao_charge_in_the_clean_stack": 0.67}, {"atom": "H155", "bonds_angstrom": {"Al141": 1.573}, "iao_charge": -0.2, "iao_charge_in_the_clean_stack": -0.09}], "distances_across_the_defect_angstrom": {"N133–N101": 3.31, "N101–N104": 3.42, "N133–N104": 3.45, "N102–N101": 3.46, "N133–N102": 3.5, "N102–N104": 3.59}, "new_bonds_angstrom": {"N101–H267": 1.03, "Al141–H155": 1.57}, "broken_bonds_angstrom": {"Ga149–H155": 3.69}, "largest_move_of_a_host_atom_angstrom": {"within 5 Å": 0.71, "beyond": 2.73}, "hirshfeld_spins": {"N102": 0.74}, "hyperfine_couplings_MHz": [{"atom": "N102", "isotope": "N-14", "isotropic": 32.3, "principal_values": [-6.7, -6.2, 109.9]}, {"atom": "Ga87", "isotope": "Ga-69", "isotropic": -98.1, "principal_values": [-103.7, -99.8, -90.8]}, {"atom": "Al116", "isotope": "Al-27", "isotropic": -31.3, "principal_values": [-33.2, -32.1, -28.7]}, {"atom": "N99", "isotope": "N-14", "isotropic": 7.3, "principal_values": [4.6, 4.6, 12.7]}], "localised_orbitals": [{"eV": 0.38, "spin": "down", "filling": 1.0, "share_on_the_near_atoms": 0.56, "largest_shares": {"N104": 0.22, "N133": 0.16, "N96": 0.07, "O247": 0.05}}, {"eV": 0.4, "spin": "up", "filling": 1.0, "share_on_the_near_atoms": 0.56, "largest_shares": {"N104": 0.22, "N133": 0.17, "N96": 0.06, "O247": 0.05}}, {"eV": 0.81, "spin": "up", "filling": 1.0, "share_on_the_near_atoms": 0.8, "largest_shares": {"N133": 0.44, "N104": 0.23}}, {"eV": 0.89, "spin": "down", "filling": 1.0, "share_on_the_near_atoms": 0.81, "largest_shares": {"N133": 0.45, "N104": 0.23}}, {"eV": 2.58, "spin": "down", "filling": 0.0, "share_on_the_near_atoms": 0.81, "largest_shares": {"N102": 0.67}}], "included_correction_for_periodic_images_eV": 0.14, "near_atoms_angstrom": {"H267": [-0.16, -0.52, -0.11], "N101": [-0.46, -1.42, -0.48], "N104": [1.96, 1.0, -0.5], "N133": [-0.04, 0.39, 2.25], "N102": [-1.53, 1.86, -0.56], "Ga86": [-0.37, -1.31, -2.42], "Ga115": [0.98, -2.63, 0.1], "Ga149": [1.72, 0.86, 2.12], "Al113": [-2.17, -1.85, 0.25], "N73": [0.08, 0.47, -3.07], "Ga146": [-0.34, -1.4, 2.78], "Ga89": [1.86, 0.96, -2.39], "Ga108": [3.22, -0.33, -0.03], "Ga87": [-1.28, 1.72, -2.48], "Al116": [-3.1, 1.19, 0.28], "N130": [0.95, -2.69, 1.99], "Ga147": [-1.26, 1.72, 2.78], "Ga120": [2.33, 2.75, 0.06], "Ga119": [-0.78, 3.52, 0.1], "N123": [3.18, -0.34, 1.88], "N135": [2.31, 2.73, 2.14], "Al141": [4.84, 0.17, 2.64], "H155": [4.74, 0.39, 4.2]}}, {"charge": "−2", "net_spin_moment_mu_B": 0, "atoms": [{"atom": "H267", "bonds_angstrom": {"N101": 1.029}, "iao_charge": 0.33}, {"atom": "N133", "bonds_angstrom": {"Ga149": 1.806, "Ga147": 1.876, "Ga146": 1.877}, "bond_angles_degrees": [116.3, 118.5, 120.3], "iao_charge": -0.92, "iao_charge_in_the_clean_stack": -0.86}, {"atom": "N102", "bonds_angstrom": {"Al116": 1.817, "Ga119": 1.857, "Ga87": 1.858}, "bond_angles_degrees": [108.3, 115.5, 118.0], "iao_charge": -0.99, "iao_charge_in_the_clean_stack": -0.91}, {"atom": "N101", "bonds_angstrom": {"H267": 1.029, "Al113": 1.911, "Ga86": 1.941, "Ga115": 1.953}, "bond_angles_degrees": [105.3, 106.6, 106.8, 107.9, 114.1, 115.4], "iao_charge": -0.88, "iao_charge_in_the_clean_stack": -0.91}, {"atom": "N104", "bonds_angstrom": {"Ga120": 1.867, "Ga108": 1.881, "Ga89": 1.883}, "bond_angles_degrees": [107.2, 108.6, 118.2], "iao_charge": -0.93, "iao_charge_in_the_clean_stack": -0.85}, {"atom": "Ga137", "bonds_angstrom": {"N124": 1.871, "N132": 1.89, "N121": 1.934}, "bond_angles_degrees": [111.1, 113.1, 121.5], "iao_charge": 0.98, "iao_charge_in_the_clean_stack": 0.98}, {"atom": "O151", "bonds_angstrom": {"Si191": 1.606, "Ga140": 1.874}, "bond_angles_degrees": [135.1], "iao_charge": -0.86, "iao_charge_in_the_clean_stack": -0.82}, {"atom": "Ga142", "bonds_angstrom": {"N126": 1.88, "N135": 1.909, "N121": 1.921}, "bond_angles_degrees": [112.9, 114.5, 117.9], "iao_charge": 0.99, "iao_charge_in_the_clean_stack": 0.99}], "distances_across_the_defect_angstrom": {"N102–N101": 3.35, "N133–N101": 3.37, "N101–N104": 3.42, "N133–N102": 3.5, "N102–N104": 3.52, "N133–N104": 3.53}, "new_bonds_angstrom": {"N101–H267": 1.03, "Al141–H155": 1.57}, "broken_bonds_angstrom": {"Ga137–O151": 2.65, "Ga142–O154": 2.64, "Ga149–H155": 3.72}, "largest_move_of_a_host_atom_angstrom": {"within 5 Å": 0.7, "beyond": 2.77}, "localised_orbitals": [{"eV": 0.77, "spin": "both", "filling": 1.0, "share_on_the_near_atoms": 0.62, "largest_shares": {"N104": 0.23, "N133": 0.16, "N102": 0.07, "N96": 0.04}}, {"eV": 1.34, "spin": "both", "filling": 1.0, "share_on_the_near_atoms": 0.81, "largest_shares": {"N133": 0.36, "N104": 0.28}}, {"eV": 1.58, "spin": "both", "filling": 1.0, "share_on_the_near_atoms": 0.81, "largest_shares": {"N102": 0.5, "N133": 0.16}}], "included_correction_for_periodic_images_eV": 0.55}], "hydrogen's_vibrations_in_r²SCAN": {"charge": "−1", "stretches_with_only_that_bond's_atoms_moving_per_cm": [{"bond": "N101–H267", "length_angstrom": 1.028, "with_H": {"harmonic": 3321, "anharmonic_fundamental": 3152}, "with_D": {"harmonic": 2426, "anharmonic_fundamental": 2336}}], "harmonic_modes_of_its_H_with_all_other_atoms_held_per_cm": [947, 999, 3214], "their_zero_point_energy_eV": {"H": 0.32, "D": 0.226}}, "higher_forms_with_the_passivant": {"charge +4": {"HSE06": [{"eV_higher": 0.14, "net_spin_moment_mu_B": 0, "new_bonds_angstrom": {"N101–H267": 1.02, "N102–N133": 1.1, "Al116–N133": 2.08, "Ga147–O261": 2.08, "Ga149–O152": 2.06}, "broken_bonds_angstrom": {"Ga87–N102": 2.53, "N102–Al116": 3.07, "N102–Ga119": 2.53, "N133–Ga146": 4.2, "N133–Ga147": 3.17, "N133–Ga149": 4.28}}], "r²SCAN": [{"eV_higher": 0.04, "net_spin_moment_mu_B": 0, "new_bonds_angstrom": {"N101–N133": 1.37, "N102–N133": 1.28, "N104–H267": 1.04, "Ga147–O261": 2.14, "Ga149–O152": 2.06}, "broken_bonds_angstrom": {"Ga87–N102": 2.8, "N133–Ga146": 3.71, "N133–Ga147": 4.01, "N133–Ga149": 3.84}}]}, "charge +3": {"HSE06": [{"eV_higher": 0.13, "net_spin_moment_mu_B": 1, "new_bonds_angstrom": {"N101–H267": 1.02, "N102–N133": 1.18, "Ga147–O261": 2.12, "Ga149–O152": 2.1}, "broken_bonds_angstrom": {"Ga87–N102": 2.86, "N133–Ga146": 3.61, "N133–Ga147": 3.03, "N133–Ga149": 3.42}}], "r²SCAN": [{"eV_higher": 0.11, "net_spin_moment_mu_B": 1, "new_bonds_angstrom": {"N101–H267": 1.02, "N102–N133": 1.2, "Ga147–O261": 2.14, "Ga149–O152": 2.1}, "broken_bonds_angstrom": {"Ga87–N102": 2.67, "N133–Ga146": 3.66, "N133–Ga147": 3.06, "N133–Ga149": 3.37}}, {"eV_higher": 0.18, "net_spin_moment_mu_B": 1, "new_bonds_angstrom": {"N101–H267": 1.04, "N102–N133": 1.46, "N104–N133": 1.46, "Ga149–O152": 2.08}, "broken_bonds_angstrom": {"N133–Ga146": 3.97, "N133–Ga147": 3.42, "N133–Ga149": 3.21}}]}, "charge +2": {"HSE06": [{"eV_higher": 0.04, "net_spin_moment_mu_B": 2, "new_bonds_angstrom": {"N101–H267": 1.03, "N102–N133": 1.29, "Ga149–O152": 2.17}, "broken_bonds_angstrom": {"N133–Ga146": 3.63, "N133–Ga147": 2.5, "N133–Ga149": 3.58}}], "r²SCAN": [{"eV_higher": 0.07, "net_spin_moment_mu_B": 0, "new_bonds_angstrom": {"N101–H267": 1.02, "N102–N133": 1.25, "Al116–N133": 1.92, "Ga149–O152": 2.15}, "broken_bonds_angstrom": {"N102–Al116": 2.55, "N133–Ga146": 3.83, "N133–Ga149": 4.02}}, {"eV_higher": 0.5, "net_spin_moment_mu_B": 0, "new_bonds_angstrom": {"N102–N133": 1.61, "N104–N133": 1.51, "N133–H267": 1.11}, "broken_bonds_angstrom": {"N133–Ga146": 3.96, "N133–Ga147": 3.48}}]}, "charge +1": {"HSE06": [{"eV_higher": 0.03, "net_spin_moment_mu_B": 3, "new_bonds_angstrom": {"N104–H267": 1.02}}], "r²SCAN": [{"eV_higher": 0.03, "net_spin_moment_mu_B": 3, "new_bonds_angstrom": {"N104–H267": 1.02}}, {"eV_higher": 0.11, "net_spin_moment_mu_B": 1, "new_bonds_angstrom": {"N133–H267": 1.02}}, {"eV_higher": 0.34, "net_spin_moment_mu_B": 1, "new_bonds_angstrom": {"N101–H267": 1.02, "N102–N133": 1.36, "N104–Ga149": 2.15, "Al116–N133": 1.85}, "broken_bonds_angstrom": {"N102–Al116": 2.48, "N133–Ga146": 3.73, "N133–Ga149": 3.4}}, {"eV_higher": 0.71, "net_spin_moment_mu_B": 1, "new_bonds_angstrom": {"N102–N133": 1.39, "N104–Ga149": 2.17, "N133–H267": 1.07}, "broken_bonds_angstrom": {"N133–Ga146": 3.55, "N133–Ga149": 2.88}}, {"eV_higher": 1.71, "net_spin_moment_mu_B": 1, "new_bonds_angstrom": {"N102–N133": 1.57, "N104–N133": 1.53, "N133–H267": 1.07, "Ga146–H155": 1.84, "Ga147–H155": 1.72}, "broken_bonds_angstrom": {"N133–Ga146": 3.72, "N133–Ga147": 3.24, "N133–Ga149": 3.09, "Ga149–H155": 2.54}}, {"eV_higher": 2.19, "net_spin_moment_mu_B": 1, "new_bonds_angstrom": {"N134–H267": 1.01}, "broken_bonds_angstrom": {"N134–Ga147": 2.91}}]}, "charge 0": {"HSE06": [{"eV_higher": 0.04, "net_spin_moment_mu_B": 2, "new_bonds_angstrom": {"N101–H267": 1.02, "N104–Ga149": 2.27, "Al141–H155": 1.57}, "broken_bonds_angstrom": {"Ga149–H155": 3.76}}], "r²SCAN": [{"eV_higher": 0.07, "net_spin_moment_mu_B": 2, "new_bonds_angstrom": {"N133–H267": 1.02}}, {"eV_higher": 0.12, "net_spin_moment_mu_B": 2, "new_bonds_angstrom": {"N102–H267": 1.02, "N104–Ga149": 2.34, "Al141–H155": 1.57}, "broken_bonds_angstrom": {"Ga149–H155": 3.71}}, {"eV_higher": 0.76, "net_spin_moment_mu_B": 0, "new_bonds_angstrom": {"N133–H267": 1.02}}, {"eV_higher": 0.8, "net_spin_moment_mu_B": 0, "new_bonds_angstrom": {"N102–H267": 1.03}}, {"eV_higher": 1.28, "net_spin_moment_mu_B": 0, "new_bonds_angstrom": {"N102–N133": 1.53, "N104–Ga149": 2.07, "N133–H267": 1.05, "Ga146–H155": 1.77}, "broken_bonds_angstrom": {"N133–Ga146": 3.34, "Ga142–O154": 2.59}}]}, "charge −1": {"HSE06": [{"eV_higher": 0.14, "net_spin_moment_mu_B": 1, "new_bonds_angstrom": {"N101–H267": 1.03}, "broken_bonds_angstrom": {"Ga142–O154": 2.59}}], "r²SCAN": [{"eV_higher": 0.12, "net_spin_moment_mu_B": 1, "new_bonds_angstrom": {"N101–H267": 1.03}}, {"eV_higher": 0.17, "net_spin_moment_mu_B": 1, "new_bonds_angstrom": {"N133–H267": 1.03}}]}, "charge −2": {"r²SCAN": [{"eV_higher": 0.18, "net_spin_moment_mu_B": 0, "new_bonds_angstrom": {"N104–Ga149": 2.19, "N133–H267": 1.04, "Al141–H155": 1.58}, "broken_bonds_angstrom": {"Ga137–O151": 2.62, "Ga142–O154": 2.51, "Ga149–H155": 3.92}}, {"eV_higher": 0.25, "net_spin_moment_mu_B": 0, "new_bonds_angstrom": {"N104–H267": 1.03, "Al141–H155": 1.58}, "broken_bonds_angstrom": {"Ga149–H155": 3.42}}, {"eV_higher": 0.59, "net_spin_moment_mu_B": 0, "new_bonds_angstrom": {"N101–H267": 1.03}}, {"eV_higher": 0.62, "net_spin_moment_mu_B": 0, "new_bonds_angstrom": {"N104–H267": 1.03}}]}}, "run_times": ["r²SCAN relaxation in our DFT code, 49 runs (265 to 267 atoms): 43 to 1,162 s each on 16 vCPUs (AMD EPYC, AMD EPYC 9755, Intel Xeon, Intel Xeon 6975P-C).", "search of the defect's forms with the learned potential PET-MAD, 6 runs (265 to 267 atoms): 133 to 595 s each on 16 vCPUs (AMD EPYC, Intel Xeon).", "r²SCAN single point with a search for lower states in our DFT code, 6 runs (266 to 267 atoms): 136 to 438 s each on 16 vCPUs (AMD EPYC, Intel Xeon).", "r²SCAN rough single points on the proposed forms in our DFT code, 13 runs (265 to 267 atoms): 98 to 290 s each on 16 vCPUs (AMD EPYC, AMD EPYC 9755, AMD EPYC 9R45, Intel Xeon, Intel Xeon 6975P-C).", "r²SCAN relaxation in our DFT code, 100 runs (265 to 266 atoms): 12 to 53 s each on one H100.", "relaxations with a learned potential, and not DFT, 27 runs (265 to 267 atoms): 4 to 22 s each on one shared H100.", "r²SCAN single point with a search for lower states in our DFT code, 16 runs (265 to 266 atoms): 12 to 42 s each on one H100.", "HSE06 relaxation in our DFT code, 24 runs (265 to 266 atoms): 19 to 44 s each on one H100.", "HSE06 single point with a search for lower states in our DFT code (266 atoms): 35 s on one H200.", "HSE06 single point with a search for lower states in our DFT code, 13 runs (265 to 266 atoms): 38 to 120 s each on one H100.", "HISS single point with a search for lower states in our DFT code, 13 runs (265 to 266 atoms): 52 to 150 s each on one H100.", "TASK single point with a search for lower states in our DFT code, 12 runs (265 to 266 atoms): 13 to 30 s each on one H100.", "TASK single point with a search for lower states in our DFT code (266 atoms): 122 s on 16 vCPUs (AMD EPYC).", "r²SCAN displacements of hydrogen in our DFT code (266 atoms): 1,612 s on 16 vCPUs (AMD EPYC 9755).", "HSE06 relaxation in our DFT code, 4 runs (267 atoms): 410 to 878 s each on 16 vCPUs (AMD EPYC, Intel Xeon).", "HSE06 relaxation in our DFT code, 2 runs (267 atoms): 475 to 839 s each on 32 vCPUs (Intel Xeon).", "HSE06 single point with a search for lower states in our DFT code, 3 runs (267 atoms): 750 to 1,305 s each on 32 vCPUs (AMD EPYC, Intel Xeon)."]}